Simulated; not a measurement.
{"subject": "a clean grain boundary", "material": "Mo (bcc)", "boundary": "Σ3 (11-1)/(-1-15)[1-10] asymmetric tilt boundary", "method": "Plane-wave PAW DFT in our DFT code, at 0 K, without vibrations or spin–orbit coupling. The cell is a periodic bicrystal of 90 atoms, with two equivalent boundaries about 14 Å apart. r²SCAN relaxed its atoms (to 0.01 eV/Å, from a shaken start in place of the program's test for saddles) and its third vector, with the other two held at r²SCAN's bulk lattice. The boundary's energy is the bicrystal's excess over the perfect crystal, on the same k-points in the plane. The work of separation is the energy to part one boundary into two faces in the same repeat, so it has no plastic work and no larger reconstruction. The faces are as the cut leaves them, and may keep part of the boundary. r²SCAN relaxed the faces on a coarser mesh, and their energy is on the bicrystal's. The values in PBEsol and RPBE are single points on r²SCAN's structures, scaled evenly to each method's own bulk volume. The bicrystal's mesh has 64 k-points, a Gaussian smearing of 0.15 eV is extrapolated to none, and the smooth cutoff's middle is 450 eV in r²SCAN, 450 eV in PBEsol and 450 eV in RPBE. The search for lower electronic states was on for these energies.", "search": "Potentials only proposed the structures. 1,407 trials, many with annealing, varied the grains' slide and the boundary's number of atoms, in repeats of up to 2 coincidence cells. Most ran on the learned potential NEP89, and the learned potential PET-MAD ranked the best. The first two searches, which were independent, ended on the same energy. r²SCAN relaxed 2 candidates, and this is the lowest that ended soundly, or the simplest within 0.003 J/m² plus 0.7% of it. The cut is the weakest that the potential found among 61 flat and wavy ones, with the two weakest compared in r²SCAN.", "lab_check": "This sort missed its lab check, of clean boundaries in metals. The median of three of our higher-energy boundaries stood for a polycrystal. The energies were measured hot, and ours are at 0 K. Works of separation are unchecked.", "our_tests": "These are of samples from all our crystals. Of 62 boundaries searched again, about three times as long and from other seeds, 4 fell by 3 to 5% in energy and no other by over 1%. In 30, grains 1.7 times as thick changed the energy by 1.3% on average (at most 6.5%), and the excess volume by 0.03 Å (10% of its mean). Relaxing 13 again, with no symmetry and the program's own tolerances and test for saddles, left 12 within 0.5%, while one grain of the other transformed. On six, VASP's r²SCAN was within 3% of our DFT code's in the work of separation, and in the energy within 4%, or 0.003 J/m² for a twin of 0.02.", "geometry": {"disorientation_deg": 60.0, "lower_grain's_directions": {"x": "[1-10]", "y": "[-1-1-2]"}, "r²SCAN_lattice_constants_A": [3.151, 3.151, 3.151], "in_series": ["the misorientation of the (111) twin, on other planes through [1-10], at 70.5° (the plane's inclination to (111))"]}, "boundary_energy_J_m2": {"r²SCAN": 1.083, "PBEsol": 1.026, "RPBE": 0.951}, "work_of_separation_J_m2": {"r²SCAN": 5.52, "PBEsol": 5.83, "RPBE": 4.8}, "agreement": "The methods agree on the sign of the boundary's energy, and span 12% of r²SCAN's value. The methods agree on the sign of the work of separation, and span 19% of r²SCAN's value.", "r²SCAN_form": {"about": "A bond joins atoms within 3.8 Å. An atom is disturbed if its nearest shells, of twelve or more atoms, lie, as a root mean square, over a tenth of the shortest bond from their places in either grain. A hole's radius is the distance from its middle to the nearest nucleus. Counts are for one boundary.", "excess_volume_A3_per_A2": 0.1, "repeat_in_coincidence_cells": 1, "repeat's_area_A2": 51.6, "the_boundary's_plane_is": "no mirror or glide plane", "disturbed_atoms_per_nm2": 23.3, "net_bonds_missing_per_nm2": 3.9, "bonds_cut_in_separation_per_nm2": 64.0, "shortest_distances_A": {"bicrystal": {"Mo–Mo": 2.48}, "bulk": {"Mo–Mo": 2.73}}, "roomiest_hole's_radius_A": {"bicrystal": 2.07, "bulk": 1.76}}, "r²SCAN_sites": {"about": "The 12 most disturbed of the boundary's unlike sites, and then the bulk's.", "columns": ["element", "height_over_the_boundary_A", "in_each_repeat", "bonds", "shortest_bond_A", "mean_bond_A", "voronoi_volume_A3", "bader_charge_e"], "rows": [["Mo", -0.46, 1, 12, 2.48, 2.82, 15.2, -0.14], ["Mo", 0.65, 1, 14, 2.73, 2.93, 16.1, 0.04], ["Mo", 0.51, 1, 14, 2.48, 2.92, 15.3, -0.01], ["Mo", -0.28, 1, 14, 2.71, 2.93, 16.2, -0.01], ["Mo", -1.25, 1, 14, 2.71, 2.91, 15.8, 0.02], ["Mo", 1.41, 1, 14, 2.57, 2.94, 15.5, -0.04], ["Mo", 1.54, 1, 14, 2.71, 2.98, 17.3, 0.05], ["Mo", -1.24, 1, 12, 2.53, 2.84, 15.6, -0.12], ["Mo", -0.32, 1, 15, 2.68, 3.07, 17.1, 0.04], ["Mo", 2.26, 1, 13, 2.63, 2.88, 15.6, -0.06], ["Mo", 1.01, 1, 14, 2.67, 3.0, 17.0, 0.04], ["Mo", -2.15, 1, 14, 2.7, 2.93, 16.4, 0.06], ["Mo", "bulk", null, 14, 2.73, 2.91, 15.6, 0.0]]}, "r²SCAN_other_forms": [{"repeat_in_coincidence_cells": 2, "boundary_energy_J_m2": 1.203, "excess_volume_A3_per_A2": 0.1}], "r²SCAN_structure": {"about": "The relaxed bicrystal, in Cartesian Å. One boundary lies at z = 13.75, and the other at about 0.", "cell": [[4.456, 0.0, 0.0], [2.228, 11.577, 0.0], [2.228, 3.629, 27.496]], "atoms": ["Mo 2.23 6.50 0.66", "Mo 4.46 10.35 0.70", "Mo 4.46 2.35 0.84", "Mo 4.46 7.74 1.58", "Mo 6.68 11.53 1.62", "Mo 2.23 3.87 1.63", "Mo 2.23 9.01 2.51", "Mo 4.46 5.14 2.52", "Mo 2.23 1.27 2.53", "Mo 2.23 6.44 3.41", "Mo 4.46 10.29 3.41", "Mo 4.46 2.57 3.48", "Mo 4.46 7.72 4.32", "Mo 2.23 3.86 4.34", "Mo 6.68 11.57 4.35", "Mo 2.23 9.00 5.23", "Mo 4.46 5.16 5.24", "Mo 2.23 1.28 5.25", "Mo 4.46 10.28 6.14", "Mo 2.23 6.43 6.15", "Mo 4.46 2.58 6.16", "Mo 4.46 7.72 7.06", "Mo 6.68 11.58 7.06", "Mo 2.23 3.86 7.07", "Mo 2.23 9.00 7.97", "Mo 4.46 5.15 7.98", "Mo 2.23 1.29 7.98", "Mo 4.46 10.30 8.87", "Mo 2.23 6.42 8.88", "Mo 4.46 2.57 8.89", "Mo 6.68 11.58 9.78", "Mo 4.46 7.72 9.79", "Mo 2.23 3.85 9.80", "Mo 6.68 9.00 10.65", "Mo 4.46 12.87 10.71", "Mo 4.46 5.14 10.71", "Mo 4.46 10.31 11.60", "Mo 2.23 6.43 11.60", "Mo 4.46 2.57 11.62", "Mo 4.46 7.71 12.50", "Mo 6.68 11.63 12.50", "Mo 2.23 3.83 12.55", "Mo 6.68 9.22 13.29", "Mo 4.46 12.81 13.42", "Mo 4.46 5.08 13.47", "Mo 2.23 6.94 14.26", "Mo 4.46 2.50 14.40", "Mo 4.46 9.29 14.76", "Mo 2.23 4.54 15.16", "Mo 6.68 11.50 15.29", "Mo 4.46 6.73 15.70", "Mo 4.46 13.63 16.01", "Mo 6.68 8.89 16.25", "Mo 4.46 4.17 16.61", "Mo 4.46 11.05 16.78", "Mo 2.23 6.31 17.22", "Mo 6.68 13.17 17.45", "Mo 4.46 8.46 17.77", "Mo 2.23 3.73 18.13", "Mo 6.68 10.61 18.34", "Mo 4.46 5.88 18.72", "Mo 4.46 12.74 18.98", "Mo 6.68 8.04 19.29", "Mo 4.46 3.31 19.61", "Mo 4.46 10.19 19.85", "Mo 2.23 5.45 20.23", "Mo 6.68 12.32 20.48", "Mo 4.46 7.60 20.81", "Mo 2.23 2.89 21.14", "Mo 6.68 9.75 21.39", "Mo 4.46 5.02 21.77", "Mo 4.46 11.90 22.01", "Mo 6.68 7.17 22.33", "Mo 6.68 14.04 22.64", "Mo 4.46 9.32 22.90", "Mo 2.23 4.60 23.28", "Mo 6.68 11.48 23.49", "Mo 4.46 6.74 23.85", "Mo 4.46 13.61 24.17", "Mo 6.68 8.90 24.40", "Mo 4.46 4.15 24.85", "Mo 4.46 11.03 25.01", "Mo 6.68 6.31 25.38", "Mo 6.68 13.16 25.61", "Mo 4.46 8.47 25.92", "Mo 2.23 3.71 26.33", "Mo 6.68 10.67 26.46", "Mo 4.46 5.91 26.86", "Mo 4.46 12.71 27.22", "Mo 6.68 8.26 27.37"]}, "run_times": ["search for the boundary's low forms, on the learned potential NEP89 (in LAMMPS) and the learned potential PET-MAD, 2 runs: 351 to 432 s each on 16 vCPUs (AMD EPYC, Intel Xeon).", "r²SCAN relaxation of the bulk, in our DFT code (1 atoms): 12 s on 16 vCPUs (AMD EPYC).", "r²SCAN relaxation of one form of the boundary, with single points of it and of the perfect crystal, in our DFT code (90 atoms): 732 s on 16 vCPUs (AMD EPYC).", "r²SCAN relaxation of one form of the boundary, with single points of it and of the perfect crystal, in our DFT code (176 atoms): 762 s on 32 vCPUs (AMD EPYC).", "r²SCAN single points of the bicrystal and the perfect crystal, in our DFT code (90 atoms): 4,117 s on 16 vCPUs (AMD EPYC).", "search for the weakest cut, on the learned potential PET-MAD (90 atoms): 55 s on 16 vCPUs (AMD EPYC).", "r²SCAN relaxation and single point of the cleaved cell, in our DFT code, 2 runs (90 atoms): 1,087 to 1,411 s each on 32 vCPUs (AMD EPYC).", "PBEsol relaxation of the bulk, in our DFT code (1 atoms): 13 s on 16 vCPUs (AMD EPYC).", "PBEsol single points of the bicrystal and the perfect crystal, in our DFT code (90 atoms): 1,704 s on 16 vCPUs (AMD EPYC).", "PBEsol single point of the cleaved cell, in our DFT code (90 atoms): 514 s on 32 vCPUs (AMD EPYC).", "RPBE relaxation of the bulk, in our DFT code (1 atoms): 13 s on 16 vCPUs (AMD EPYC).", "RPBE single points of the bicrystal and the perfect crystal, in our DFT code (90 atoms): 2,243 s on 16 vCPUs (AMD EPYC).", "RPBE single point of the cleaved cell, in our DFT code (90 atoms): 424 s on 32 vCPUs (AMD EPYC).", "r²SCAN single points of the bicrystal and the perfect crystal, in our DFT code (176 atoms): 2,822 s on 32 vCPUs (AMD EPYC)."]}